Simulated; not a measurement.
{"formula": "Tl3YS3", "space_group": "P2_1/m", "property": "relaxed structure and formation energy", "method": {"name": "r²SCAN+rVV10", "program": "our DFT code"}, "notes": ["A learned potential took the relaxation's first steps, and DFT finished it. No distortion of lower symmetry was looked for, except any that an order of spins or orbitals brings, so the crystal may be unstable against one.", "The values with spin–orbit coupling rest on a further run, with no atom moved. All the others leave it out. In our tests on six compounds, our DFT code and VASP differed by 0.01 eV per atom on average in the coupling's effect on the formation energy.", "The hull is built from a list of measured and predicted phases of these elements, in the same method. Most of those were relaxed by a learned potential and then loosely by DFT, which in a few left the potential's cell as it was.", "In our tests the cohesive energies of 22 transition metals missed by 0.4 eV per atom on average, and a compound carries its elements' errors in proportion.", "Without spin–orbit coupling, which lowers free atoms of Tl, Pb, Bi and Po, the cohesive energy is too high.", "A label such as Tl1 counts that element's sites, in the structure's order.", "Our list of phases has no other structure of this formula, so none was compared.", "The gap in r²SCAN+rVV10 is typically 20 to 30% too narrow, by our tests.", "With spin–orbit coupling a gap in r²SCAN+rVV10 is usually too narrow, so it needn't be nearer the real one than the gap without."], "structure": {"cell": {"a": 8.554, "b": 4.011, "c": 11.64, "beta": 95.96}, "sites": [["Tl", "2e", 0.1066, 0.25, 0.3524], ["Tl", "2e", 0.1727, 0.25, 0.8569], ["Tl", "2e", 0.6631, 0.25, 0.8824], ["Y", "2e", 0.6117, 0.25, 0.3835], ["S", "2e", 0.1695, 0.25, 0.6036], ["S", "2e", 0.5831, 0.25, 0.1487], ["S", "2e", 0.6085, 0.25, 0.6182]], "relaxed_in": "r²SCAN+rVV10", "before_relaxation": {"source": "a calculated one from the Alexandria database", "space_group": "P2_1/m", "cell": {"a": 8.766, "b": 4.066, "c": 11.935, "beta": 93.56}, "sites": [["Tl", "2e", 0.1154, 0.25, 0.3636], ["Tl", "2e", 0.1658, 0.25, 0.8547], ["Tl", "2e", 0.644, 0.25, 0.8754], ["Y", "2e", 0.6131, 0.25, 0.3836], ["S", "2e", 0.1729, 0.25, 0.608], ["S", "2e", 0.5953, 0.25, 0.1531], ["S", "2e", 0.6022, 0.25, 0.6144]]}}, "values": {"formation_energy_eV_per_atom": -1.178, "energy_above_hull_meV_per_atom": 0, "cohesive_energy_eV_per_atom": 4.13, "band_gap_eV": 1.22, "gap_is_direct": false, "least_direct_gap_eV": 2.01, "density_g_per_cm3": 6.67, "volume_Å3_per_atom": 28.38, "magnetic_order": "none", "formation_energy_with_spin_orbit_eV_per_atom": -1.124, "band_gap_with_spin_orbit_eV": 1.12, "least_direct_gap_with_spin_orbit_eV": 1.82, "dimensions_of_bonding": 3, "is_polar": false, "nearest_neighbours_Å": {"Y–S": 2.72, "Tl–S": 2.9}, "neighbours": {"Tl1": "5 S (1 at 2.92, 2 at 3.15 and 2 at 3.18 Å)", "Tl2": "3 S (2 at 2.90 and 1 at 2.95 Å) [TlS₃ trigonal pyramid]", "Tl3": "4 S (2 at 2.90, 1 at 3.06 and 1 at 3.24 Å) [TlS₄, all to one side, with angles of 81, 84, 87 and 159°]", "Y": "6 S (1 at 2.72, 3 at 2.74 and 2 at 2.75 Å) [YS₆ octahedron, angles 86 to 94°]", "S1": "2 Y at 2.74 Å and 4 Tl (1 at 2.92, 1 at 2.95 and 2 at 3.18 Å)", "S2": "1 Y at 2.72 Å and 5 Tl (4 at 2.90 and 1 at 3.24 Å)", "S3": "3 Y (1 at 2.74 and 2 at 2.75 Å) and 3 Tl (1 at 3.06 and 2 at 3.15 Å)"}, "shortest_distances_of_other_pairs_Å": {"Tl–Tl": 3.78}, "lowest_mixture_of_other_formulas": [{"formula": "TlYS2", "space_group": "R-3m", "share_of_atoms": 0.571, "formation_energy_eV_per_atom": -1.736, "structure_is_from": "the Materials Project"}, {"formula": "Tl2S", "space_group": "P3", "share_of_atoms": 0.429, "formation_energy_eV_per_atom": -0.418, "structure_is_from": "the Materials Project"}], "energy_above_that_mixture_meV_per_atom": -6}, "notes_on_the_results": {"notes": ["Through its 5 S, Tl1 shares edges with 4 Tl and 4 Y, and corners with 5 Tl (Tl–S–Tl 77 to 170°) and 4 Y. Through its 3 S, Tl2 shares edges with 1 Tl and 2 Y, and corners with 9 Tl (Tl–S–Tl 76 to 172°). Through its 4 S, Tl3 shares edges with 3 Tl and 2 Y, and corners with 8 Tl (Tl–S–Tl 76 to 172°) and 2 Y. Through its 6 S, Y shares edges with 8 Tl and 4 Y, and corners with 6 Tl.", "The formation energy is relative to hcp Tl, hcp Y (ferromagnetic in r²SCAN+rVV10, unlike the real metal; the moments lower that metal by about 40 meV per Y atom) and orthorhombic S₈.", "No moments survive from a start with parallel spins.", "The band gap is indirect, from the zone-boundary point k = (0.5, 0, −0.5) to a point near k = (0, 0.47, 0). The least direct gap lies at a point near k = (0.04, 0, 0.08). Here k is in the reciprocal axes of the conventional cell."], "on_the_method": {"known_error": "On compounds with a large volume per atom in our tests, it missed measured formation enthalpies by 0.06 eV per atom and volumes by 1.7% on average. Its competing phases and elements may have used any of our builds. Put on one zero, their energies agreed within 0.13 meV per atom in nine of ten, but about one magnetic run in fifty ended in another state."}}, "run_times": {"relaxation_and_ground_state": ["The learned potential PET-MAD, first guess at the structure, which DFT may not use (14 atoms): 11 s on 4 vCPUs (AMD EPYC).", "Our DFT code, r²SCAN+rVV10 single point, 2 runs (14 atoms): 5 s (16 k-points) and 16 s (24 k-points, spin-polarised) on 4 vCPUs (Intel Xeon 6975P-C).", "Our DFT code, r²SCAN+rVV10 relaxation, 2 runs (14 atoms): 15 s (24 k-points, 7 steps) and 37 s (100 k-points, 2 steps) on 4 vCPUs (Intel Xeon).", "Our DFT code, r²SCAN+rVV10 single point with band energies, 4 runs (14 atoms, 24 k-points): from 13 s (bands at 27 k-points) to 34 s (bands at 39 k-points) on 4 vCPUs, summing to 89 s.", "Our DFT code, r²SCAN+rVV10+SOC single point with band energies (14 atoms, 16 k-points, bands at 14 k-points): 21 s on 4 vCPUs (Intel Xeon 6975P-C).", "Our DFT code, r²SCAN+rVV10+SOC single point with band energies (14 atoms, 16 k-points, with a search for the band edges over many further k-points): 15 s on 16 vCPUs (AMD EPYC).", "Together these used 17 vCPU-minutes."]}}